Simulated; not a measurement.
{"series": "Cl between two crystals of Al3Sc(111)", "what_changes": "its amount", "about": "These values are gathered from the members' own records, and the series may have further members that aren't given here. A pair of members is compared in the methods that have both. The methods disagree on it if two put it in opposite orders, each by more than any stated margin, and it's otherwise too close to tell if one is within that margin. Signs are counted likewise. A percentage is null where the mean size is within the margin. Agreement between methods doesn't show that they're right.", "quantities": [{"quantity": "the specific resistance at 300 K, in fΩ m²", "methods_and_checks": ["Landauer transmission at zero bias between perfect leads, by plane-wave DFT, with every method on one structure. The value is 1/G − (1/G₁ + 1/G₂)/2, where G₁ and G₂ are the ballistic conductances of the two leads alone. A join with foreign atoms is in the lowest form that was found with the conductors' faces free to rearrange, and not as a process would leave it. Leads of one conductor are aligned or twinned, so their clean join has no ordinary grain boundary and little or no resistance, whereas two conductors' has its own. Its values can differ twofold between nearly tied forms, or between repeats. This method missed its lab check. On sharp joins of 27 pairs of elemental metals, the main method differed from the resistances measured in cold, mostly sputtered multilayers by a factor of 1.8 on average, with 16 too high, and several off by over threefold. A magnet counted by a quarter of the sum of its two spins' resistances. Without the 4 pairs that mix most in those samples the mean factor was 1.6. Where two pairs' measurements differ by over 75%, it ordered them rightly 83% of the time. Through a layer of h-BN it was many orders of magnitude under the one measurement, whose transferred sheet may not have been in clean contact. We found no usable measurement for a conducting liner, a residue or a compound's join."], "members": [{"member": "about 3 Cl atoms per nm²", "note": "It has 3.5 per nm². From the bottom up, the repeat's layers of atoms around the Cl are 9 Al + 3 Sc / 9 Al + 3 Sc / 6 Al + 2 Cl + 2 Sc (over 0.6 Å) / 1 Cl / 9 Al + 3 Sc, with 2.4, 2.3, 0.7 and 1.9 Å between their mean heights. The plane there that the fewest bonds between the leads' atoms cross has 62% as many as in the lower crystal, counting a bond as fading from 2.98 to 3.32 Å. Other forms, in r²SCAN: 1.96 (0.00 J/m² higher) and 1.89 (0.02 J/m² higher).", "r²SCAN": 1.56, "PBEsol": 1.5, "LAK": 1.6}, {"member": "about 7.5 Cl atoms per nm²", "note": "It has 8.1 per nm². From the bottom up, the repeat's layers of atoms around the Cl are 9 Al + 3 Sc / 1 Al / 4 Cl + 2 Sc (over 0.8 Å) / 3 Cl + 1 Al (over 0.7 Å) / 1 Al / 9 Al + 2 Sc, with 1.8, 0.8, 1.4, 1.4 and 0.8 Å between their mean heights. The plane there that the fewest bonds between the leads' atoms cross has 3% as many as in the lower crystal, counting a bond as fading from 2.98 to 3.32 Å. Other forms, in r²SCAN: 20.1 (0.00 J/m² higher) and 29 (0.02 J/m² higher).", "r²SCAN": 17.8, "PBEsol": 14.3, "LAK": 20.8}, {"member": "about 12 Cl atoms per nm²", "note": "It has 11.5 per nm². From the bottom up, the repeat's layers of atoms around the Cl are 10 Al + 2 Sc / 5 Cl + 2 Sc (over 0.9 Å) / 5 Cl + 2 Sc (over 0.8 Å) / 1 Al / 10 Al + 1 Sc, with 2.9, 2.7, 2.1 and 0.9 Å between their mean heights. One plane there is crossed by no bond of under 3.32 Å between the leads' atoms. Other forms, in r²SCAN: 1.8e+03 (0.03 J/m² higher) and 1.33e+03 (0.03 J/m² higher).", "r²SCAN": 83.3, "PBEsol": 66.7, "LAK": 101.0}], "agreement": {"margin": 0.02, "all methods": {"on_each_member's_sign": {"agree": 3, "disagree": 0}, "on_each_pair's_order": {"agree": 3, "disagree": 0}}, "PBEsol against r²SCAN": {"on_each_member's_sign": {"agree": 3, "disagree": 0}, "on_each_pair's_order": {"agree": 3, "disagree": 0}, "mean_difference": -6.72, "mean_absolute_difference_as_percent_of_the_mean_size": 19.6, "mean_absolute_difference_in_changes_between_members_as_percent_of_their_mean_size": 20.2}, "LAK against r²SCAN": {"on_each_member's_sign": {"agree": 3, "disagree": 0}, "on_each_pair's_order": {"agree": 3, "disagree": 0}, "mean_difference": 6.91, "mean_absolute_difference_as_percent_of_the_mean_size": 20.2, "mean_absolute_difference_in_changes_between_members_as_percent_of_their_mean_size": 21.6}}}, {"quantity": "the least work of separation that was found, with the foreign atoms free to take either face, in J/m²", "methods_and_checks": ["Plane-wave DFT, at 0 K, with the other methods as single points. A join with foreign atoms is in the lowest form that was found with the conductors' faces free to rearrange, and not as a process would leave it. Leads of one conductor are aligned or twinned, so their clean join has no ordinary grain boundary and little or no resistance, whereas two conductors' has its own. Its values can differ twofold between nearly tied forms, or between repeats. The work of separation is the least that was found for a cut at the join, with the foreign atoms free to take any place on either face, so a fast crack may need more. The leads' atoms only relax after each such move, though that can rebuild a face. None comes from or goes to the bulk on parting, so the faces keep any vacancies of the join. Works of adhesion missed our lab check, on 12 similar pairs, nearly all with Cu. Clean cells at 0 K differed from the measurements, most of which were made hot, by 99% of their size on average (10 too high)."], "members": [{"member": "about 3 Cl atoms per nm²", "note": "It has 3.5 per nm². From the bottom up, the repeat's layers of atoms around the Cl are 9 Al + 3 Sc / 9 Al + 3 Sc / 6 Al + 2 Cl + 2 Sc (over 0.6 Å) / 1 Cl / 9 Al + 3 Sc, with 2.4, 2.3, 0.7 and 1.9 Å between their mean heights. The plane there that the fewest bonds between the leads' atoms cross has 62% as many as in the lower crystal, counting a bond as fading from 2.98 to 3.32 Å.", "r²SCAN": 1.2, "PBEsol": 1.44, "RPBE": 0.86}, {"member": "about 7.5 Cl atoms per nm²", "note": "It has 8.1 per nm². From the bottom up, the repeat's layers of atoms around the Cl are 9 Al + 3 Sc / 1 Al / 4 Cl + 2 Sc (over 0.8 Å) / 3 Cl + 1 Al (over 0.7 Å) / 1 Al / 9 Al + 2 Sc, with 1.8, 0.8, 1.4, 1.4 and 0.8 Å between their mean heights. The plane there that the fewest bonds between the leads' atoms cross has 3% as many as in the lower crystal, counting a bond as fading from 2.98 to 3.32 Å. On parting, 1 Sc of the leads moved by over 1 Å (up to 1.8), and the work includes whatever that rebuilding gains. A small or negative work, as in RPBE, is unsure, since these methods have no long-range dispersion and only r²SCAN relaxed the gap. A negative one can mean that the rearranged halves lie lower, or that the faces repel at that gap in that method.", "r²SCAN": 0.26, "PBEsol": 0.31, "RPBE": -0.08}, {"member": "about 12 Cl atoms per nm²", "note": "It has 11.5 per nm². From the bottom up, the repeat's layers of atoms around the Cl are 10 Al + 2 Sc / 5 Cl + 2 Sc (over 0.9 Å) / 5 Cl + 2 Sc (over 0.8 Å) / 1 Al / 10 Al + 1 Sc, with 2.9, 2.7, 2.1 and 0.9 Å between their mean heights. One plane there is crossed by no bond of under 3.32 Å between the leads' atoms. On parting, 3 Sc of the leads moved by over 1 Å (up to 3.6), and the work includes whatever that rebuilding gains. A small or negative work, as in r²SCAN and RPBE, is unsure, since these methods have no long-range dispersion and only r²SCAN relaxed the gap. A negative one can mean that the rearranged halves lie lower, or that the faces repel at that gap in that method.", "r²SCAN": 0.13, "PBEsol": 0.15, "RPBE": -0.09}], "agreement": {"margin": 0.05, "all methods": {"on_each_member's_sign": {"agree": 1, "disagree": 2}, "on_each_pair's_order": {"agree": 2, "disagree": 0, "too_close_to_tell": 1}}, "PBEsol against r²SCAN": {"on_each_member's_sign": {"agree": 3, "disagree": 0}, "on_each_pair's_order": {"agree": 3, "disagree": 0}, "mean_difference": 0.103, "mean_absolute_difference_as_percent_of_the_mean_size": 19.5, "mean_absolute_difference_in_changes_between_members_as_percent_of_their_mean_size": 20.6}, "RPBE against r²SCAN": {"on_each_member's_sign": {"agree": 1, "disagree": 2}, "on_each_pair's_order": {"agree": 2, "disagree": 0, "too_close_to_tell": 1}, "mean_difference": -0.3, "mean_absolute_difference_as_percent_of_the_mean_size": 56.6, "mean_absolute_difference_in_changes_between_members_as_percent_of_their_mean_size": 11.2}}}]}